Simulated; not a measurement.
{"formula": "Mg3IrAl3Si2", "space_group": "P-62m", "property": "orbital make-up of the electronic states", "method": {"name": "r²SCAN, with Löwdin's projections of the states", "program": "our DFT code", "known_error": "In our tests on 61 crystals, our DFT code and VASP agreed within 0.05 eV on a centre and 1 point on a share nine times in ten, but another choice of orbitals often changes a share by 10 to 60% of itself, and typically moves a centre by 0.1 eV, or by 0.3 for an early metal's d and 0.7 for a metal's p."}, "notes": ["Our DFT code projects the states on free atoms' orbitals, made orthogonal by Löwdin's method, and our own script averages over energy, so counts and shares are approximate.", "A shell's centre is the mean energy of the middle 80% of its filled states, over all its element's atoms, and its marks are the means around their 10% and 90% points. Its count includes its share of the bonds, so a formally empty shell has one too.", "Energies are from the Fermi level, and states are counted down to −12 eV, or −17 for Al 3p and Si 3p. A shell may have gaps between its marks, so its centre is a mean and needn't be a level. Weight in a distant band can pull a mark far out, and the centre too.", "Densities of states are of both spins, and are converged to about 5%, except beside narrow peaks and in dips. Those at the Fermi level are averaged over about 0.1 eV, so beside a steep edge they take in its tail.", "The rest of the states lies in shells that aren't named, such as most elements' outer s, or in no orbital, as between the atoms. Most metals' empty p shells aren't projected on, so their neighbours' counts and shares take in part of that weight.", "These states are calculated without spin–orbit coupling, which would split Ir 5d."], "values": {"filled_shells": {"Ir 5d": {"electrons_per_atom": 8.4, "centre_eV": -2.86, "lower_mark_eV": -4.6, "upper_mark_eV": -1.4}, "Al 3p": {"electrons_per_atom": 2.4, "centre_eV": -3.99, "lower_mark_eV": -8.5, "upper_mark_eV": -0.8}, "Si 3p": {"electrons_per_atom": 3.7, "centre_eV": -2.81, "lower_mark_eV": -6.1, "upper_mark_eV": -0.6}}, "states_at_the_fermi_level_per_eV_per_atom": 0.43, "mean_states_per_eV_per_atom_in_ranges_from_the_fermi_level": {"−1.5 to 0 eV": 0.42, "−0.3 to 0 eV": 0.41, "0 to 0.3 eV": 0.33, "0 to 1.5 eV": 0.19}, "shares_at_the_fermi_level_percent": {"Si 3p": 38, "Al 3p": 31, "Ir 5d": 7, "the rest": 24}, "states_at_the_fermi_level_per_eV_per_atom_of_its_element": {"Ir 5d": 0.26, "Al 3p": 0.4, "Si 3p": 0.73}}, "structure": {"cell": {"a": 6.674, "c": 3.971}, "sites": [["Mg", "3f", 0.4048, 0, 0], ["Ir", "1a", 0, 0, 0], ["Al", "3g", 0.7559, 0, 0.5], ["Si", "2d", "1/3", "2/3", 0.5]], "relaxed_in": "r²SCAN", "starting_structure": "a calculated one from the Alexandria database"}, "ground_state": {"method": "r²SCAN", "program": "our DFT code", "energy_above_hull_meV_per_atom": 60, "magnetic_order": "none"}, "notes_on_the_results": {"notes": ["Within 1.5 eV of the Fermi level the density of states, per eV and atom and averaged over about 0.1 eV, is highest (0.55) at −1.25 eV. Within 1.5 eV of the Fermi level it is lowest (0.086) at +0.95 eV."]}, "run_times": {"this_property": ["Our DFT code, r²SCAN single point with density of states (9 atoms, 324 k-points, 2,448-point k-mesh for the density of states): 15 s on 16 vCPUs (AMD EPYC)."]}}